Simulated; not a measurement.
{"formula": "Zr6RuO", "space_group": "P-1", "property": "plasma frequency and Fermi velocity", "method": {"name": "r²SCAN", "program": "The DFT code and BoltzTraP2 26.3.1", "known_error": "In our tests on 28 metals, its plasma frequencies missed the measured ones by 13% in the median and were mostly too high, most of all in the magnets Fe and FeSn, at 1.7 and 2.6 times the measured."}, "notes": ["BoltzTraP2 interpolated the bands from 2018 irreducible k-points. The sums over the Fermi surface are at 300 K, without spin–orbit coupling. The plasma frequency is Drude's, unscreened. All electrons are taken to have one mean free path λ, which isn't calculated. Correlations that make electrons heavier are left out."], "structure": {"cell": {"a": 5.06, "b": 5.727, "c": 5.844, "alpha": 82.19, "beta": 66.29, "gamma": 89.6}, "sites": [["Zr", "2i", 0.098, 0.633, 0.762], ["Zr", "2i", 0.2611, 0.171, 0.4872], ["Zr", "2i", 0.4272, 0.7184, 0.1506], ["Ru", "1a", 0, 0, 0], ["O", "1h", 0.5, 0.5, 0.5]], "relaxed_in": "r²SCAN", "starting_structure": "a calculated one from the Alexandria database"}, "values": {"plasma_frequency_eV": 2.42, "rms_fermi_velocity_1e5_m_per_s": 3.07, "resistivity_times_mean_free_path_1e-16_ohm_m2": 27.6, "lowest_plasma_frequency_eV": 2.04, "highest_plasma_frequency_eV": 2.81, "resistivity_times_mean_free_path_along_best_axis_1e-16_ohm_m2": 20.9, "resistivity_times_mean_free_path_along_worst_axis_1e-16_ohm_m2": 38.9}, "ground_state": {"method": "r²SCAN", "program": "dft", "energy_above_hull_meV_per_atom": 56, "magnetic_order": "none"}, "notes_on_the_results": {"notes": ["The plasma frequency is 2.81 eV at 46° from the normal to the bc plane, 2.33 at 29° from a and 2.04 at 41° from c, with a root mean square of 2.42.", "The resistivity times λ is 20.9 × 10⁻¹⁶ Ω m² at 43° from the normal to the bc plane, 28.4 at 33° from a and 38.9 at 41° from c, with a harmonic mean of 27.6."]}, "run_times": {"this_property": ["r²SCAN single point with band energies, 5 runs (8 atoms, 336 k-points): from 13 s (bands at 253 k-points) to 29 s (bands at 2,018 k-points) on 16 vCPUs, summing to 91 s.", "BoltzTraP2, band interpolation and Boltzmann transport, 3 runs (8 atoms, 6 bands): from 3 s (253 irreducible k-points) to 17 s (2,018 irreducible k-points) on 4 vCPUs, summing to 24 s.", "Together these used 26 vCPU-minutes."]}}